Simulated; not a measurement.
{"formula": "ZnUSbO6", "space_group": "P-31c", "property": "Mössbauer parameters", "of": {"nucleus": "121Sb"}, "method": {"name": "r²SCAN", "program": "dft", "known_error": "In our tests its isomer shifts missed 16 measured ones by 0.5 mm/s on average, and its quadrupole couplings missed 83 measured ones of various elements, three of them Sb's, by 10% in the median."}, "notes": ["The parameters are for atoms at rest. Velocities are for the γ ray of 37.13 keV. They are calculated without the U, on the structure and in the magnetic order that r²SCAN+U gave. The coupling is eQVzz, for the ground level's tabulated quadrupole moment Q of −543 mb (Stone, IAEA, INDC(NDS)-0833, 2021).", "The hyperfine field rests on the calculated magnetic order, leaves out its orbital and dipolar parts, and isn't given as a value. At Sb in Pd₂MnSb it was 15% too large (Phys. Rev. C 13, OSTI 7362589).", "The isomer shift is against InSb, from the density at the nucleus by a straight line that is fitted to the measured shifts of 16 sites. In our tests that line put InSb itself at +0.47 mm/s, and not at zero. How well it ranks similar crystals hasn't been tested.", "Spin–orbit coupling is left out, which can move the gradients at and beside U and Sb. In our tests it moved some heavy elements' by next to nothing, and Bi's in Bi₂Se₃ by over half.", "The gradients are those of the magnetic state, whose order, uneven filling of the orbitals or slight distortion can give a site a gradient or an asymmetry that the structure's symmetry forbids.", "The remaining notes are on the crystal's structure and ground state.", "The ground state's moments on uranium are the spins alone, without the orbital moments that spin–orbit coupling brings. The real moments on uranium, and their order, may be quite different, or they may vanish.", "In our tests on UO₂, CeO₂ and CeF₃, the gap in r²SCAN+U was about 1 to 3 eV too narrow (against the measured gaps in Chen and Kaltsoyannis, J. Phys. Chem. C 126, 11426, 2022; Lukens et al., Chemical Science, 2023; and Itoh et al., Journal of Luminescence, 2009).", "With spin–orbit coupling a gap in r²SCAN+U is usually too narrow, so it needn't be nearer the real one than the gap without.", "r²SCAN+U can choose the wrong magnetic order, or give one to a crystal that really has none."], "caution": "The crystal's structure or ground state is in some doubt; see the notes after the results.", "structure": {"cell": {"a": 5.191, "c": 9.507}, "sites": [["Zn", "2c", "1/3", "2/3", 0.25], ["U", "2b", 0, 0, 0], ["Sb", "2d", "2/3", "1/3", 0.25], ["O", "12i", 0.0168, 0.3495, 0.6331]], "relaxed_in": "r²SCAN+U (U = 1 eV on uranium)", "starting_structure": "a calculated one from the Alexandria database"}, "values": {"sites": {"Sb": {"isomer_shift_mm_per_s": 8.15, "quadrupole_coupling_mm_per_s": -0.63, "Vzz_1e21_V_per_m2": 1.44, "asymmetry": 0, "Vzz_axis": "along c", "contact_hyperfine_field_T": null}}}, "ground_state": {"method": "r²SCAN+U", "program": "dft", "energy_above_hull_meV_per_atom": 13, "magnetic_order": "antiferromagnetic"}, "notes_on_the_results": {"notes": ["At Sb the calculation gives a contact hyperfine field of zero.", "By Löwdin's projections, Sb's valence shell holds 0.98 s and 1.78 p electrons, of which the p orbital along the axis of Vzz holds 0.57 electrons, and the two across it 0.60 each on average. These counts move charge from anions to cations, so they compare only between sites with like neighbours, and to about 0.03 electron. In our tests an imbalance of under 0.2 electron followed the gradient poorly. In a few test crystals an s electron was worth about −19 mm/s of shift, and a p electron +1.", "The remaining notes are on the crystal's structure and ground state.", "The electrons with a U may settle in several states, and this is the lowest that a search found in this cell."]}, "run_times": {"this_property": ["r²SCAN single point (18 atoms, 48 k-points, spin-polarised): 40 s on 4 vCPUs (Intel Xeon).", "r²SCAN single point, 2 runs (18 atoms, 196 k-points, spin-polarised): 29 to 31 s each on 16 vCPUs (Intel Xeon).", "r²SCAN single point with electric field gradients (18 atoms, 196 k-points, spin-polarised): 27 s on 16 vCPUs (Intel Xeon).", "Together these used 26 vCPU-minutes."]}}